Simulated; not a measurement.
{"formula": "ScNbC2", "space_group": "P6_3/mmc", "property": "orbital make-up of the electronic states", "method": {"name": "r²SCAN, with Löwdin's projections of the states", "program": "our DFT code", "known_error": "In our tests on 61 crystals, our DFT code and VASP agreed within 0.05 eV on a centre and 1 point on a share nine times in ten, but another choice of orbitals often changes a share by 10 to 60% of itself, and typically moves a centre by 0.1 eV, or by 0.3 for an early metal's d and 0.7 for a metal's p."}, "notes": ["Our DFT code projects the states on free atoms' orbitals, made orthogonal by Löwdin's method, and our own script averages over energy, so counts and shares are approximate.", "A shell's centre is the mean energy of the middle 80% of its filled states, over all its element's atoms, and its marks are the means around their 10% and 90% points. Its count includes its share of the bonds, so a formally empty shell has one too.", "Energies are from the Fermi level, and states are counted down to −17 eV. A shell may have gaps between its marks, so its centre is a mean and needn't be a level. Weight in a distant band can pull a mark far out, and the centre too.", "Densities of states are of both spins, and are converged to about 5%, except beside narrow peaks and in dips. Those at the Fermi level are averaged over about 0.1 eV, so beside a steep edge they take in its tail.", "The rest of the states lies in shells that aren't named, such as most elements' outer s, or in no orbital, as between the atoms. Most metals' empty p shells aren't projected on, so their neighbours' counts and shares take in part of that weight.", "The d shell of Sc is wide enough to take in part of the neighbours' states, so its weight in the filled states and at the Fermi level can be too high."], "values": {"filled_shells": {"Sc 3d": {"electrons_per_atom": 1.9, "centre_eV": null, "lower_mark_eV": null, "upper_mark_eV": -0.9}, "Nb 4d": {"electrons_per_atom": 3.8, "centre_eV": null, "lower_mark_eV": null, "upper_mark_eV": -1.2}, "C 2p": {"electrons_per_atom": 3.2, "centre_eV": -2.98, "lower_mark_eV": -4.8, "upper_mark_eV": -1.2}}, "states_at_the_fermi_level_per_eV_per_atom": 0.16, "mean_states_per_eV_per_atom_in_ranges_from_the_fermi_level": {"−1.5 to 0 eV": 0.34, "−0.3 to 0 eV": 0.13, "0 to 0.3 eV": 0.26, "0 to 1.5 eV": 0.32}, "shares_at_the_fermi_level_percent": {"C 2p": 40, "Nb 4d": 38, "Sc 3d": 20, "the rest": 3}, "states_at_the_fermi_level_per_eV_per_atom_of_its_element": {"Sc 3d": 0.13, "Nb 4d": 0.24, "C 2p": 0.13}}, "structure": {"cell": {"a": 3.228, "c": 10.437}, "sites": [["Sc", "2a", 0, 0, 0], ["Nb", "2c", "1/3", "2/3", 0.25], ["C", "4f", "1/3", "2/3", 0.6316]], "relaxed_in": "r²SCAN", "starting_structure": "a calculated one from the Alexandria database"}, "ground_state": {"method": "r²SCAN", "program": "our DFT code", "energy_above_hull_meV_per_atom": 118, "magnetic_order": "none"}, "notes_on_the_results": {"notes": ["Part of Sc 3d lies far down, among the s bands, which pull its lower mark down to −8.8 eV, and can pull its centre too, which comes out at −2.86 eV, so neither is given as a value.", "Part of Nb 4d lies far down, among the s bands, which pull its lower mark down to −9.7 eV, and can pull its centre too, which comes out at −3.80 eV, so neither is given as a value.", "Within 1.5 eV of the Fermi level the density of states, per eV and atom and averaged over about 0.1 eV, is highest (0.72) at +0.60 eV. It stays above half of that from +0.23 to +0.83 eV. Within 1.5 eV of the Fermi level it is lowest (0.057) at the upper end of that range.", "The remaining notes are on the crystal's structure and ground state.", "The crystal lies 118 meV per atom above another structure of this formula, one from OQMD in space group R-3m."]}, "run_times": {"this_property": ["Our DFT code, r²SCAN single point with density of states (8 atoms, 676 k-points, 3,703-point k-mesh for the density of states): 23 s on 4 vCPUs (AMD EPYC)."]}}